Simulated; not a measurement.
{"formula": "Fe3O2(PO4)2", "space_group": "P2_1/c", "property": "band gap", "method": {"name": "HSE06, without phonons or spin–orbit coupling", "program": "dft", "known_error": "In our tests on 44 magnetic insulators of 3d metals, HSE06 missed the measured gap, mostly an edge of absorption, by 0.7 eV on average, and was usually too wide."}, "notes": ["HSE06's band edges were sought on its k-mesh, at points where the ground state's bands lie at or near their edges, and where its own levels pointed to a narrower gap. So a place that symmetry doesn't fix is usually taken from those bands, and is only rough.", "Coordinates of k are in the reciprocal axes of the conventional cell.", "The remaining notes are on the crystal's structure and ground state.", "r²SCAN+U can choose the wrong magnetic order, or give one to a crystal that really has none."], "caution": "The crystal's structure or ground state is in some doubt; see the notes after the results.", "structure": {"cell": {"a": 7.351, "b": 7.249, "c": 7.329, "beta": 118.24}, "sites": [["Fe", "2a", 0, 0, 0], ["Fe", "4e", 0.2583, 0.2226, 0.774], ["P", "4e", 0.2541, 0.633, 0.9935], ["O", "4e", 0.0715, 0.7285, 0.4069], ["O", "4e", 0.2124, 0.5093, 0.8054], ["O", "4e", 0.2004, 0.1468, -0.0044], ["O", "4e", 0.252, 0.5168, 0.1646], ["O", "4e", 0.4527, 0.7406, 0.0668]], "relaxed_in": "r²SCAN+U (U = 2.5 eV on Fe)", "starting_structure": "a calculated one from the Materials Project"}, "values": {"band_gap_eV": 2.09, "gap_type": "indirect, but nearly direct", "valence_top_at": "near k = (0.3, 0.18, −0.62)", "conduction_bottom_at": "zone-boundary point k = (0, 0.5, 0.5)", "least_direct_gap_eV": 2.11, "least_direct_gap_at": "zone-boundary point k = (0, 0.5, 0.5)", "sizes_of_the_largest_moments_within_atomic_spheres_μB": {"Fe": 3.97, "O": 0.1}}, "ground_state": {"method": "r²SCAN+U", "program": "dft", "energy_above_hull_meV_per_atom": 59, "band_gap_eV": 0.99, "magnetic_order": "antiferromagnetic"}, "notes_on_the_results": {"notes": ["The remaining notes are on the crystal's structure and ground state.", "Learned potentials relaxed some other structures of this formula and put them higher, and DFT didn't calculate them, so one may still be lower.", "In its magnetic order, a distortion shifts atoms by up to 0.02 Å, which is averaged out in the structure that is given."]}, "run_times": {"this_property": ["HSE06 single point with band energies (30 atoms, 3×3×3 k-mesh, bands at 2 k-points, spin-polarised): 2.2 min on 16 vCPUs (AMD EPYC)."]}}